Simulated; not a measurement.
{"formula": "Sc8ZrN6", "space_group": "R-3", "property": "relaxed structure and formation energy", "method": {"name": "r²SCAN", "program": "dft", "known_error": "On compounds other than oxides and halides in our tests, it missed measured formation enthalpies by 0.06 eV per atom and volumes by 1.6% on average. Its competing phases and elements may have used one too. Put on one zero, their energies agreed within 0.13 meV per atom in nine of ten, but about one magnetic run in fifty ended in another state."}, "notes": ["A learned potential took the relaxation's first steps, and DFT finished it. No distortion of lower symmetry was looked for, except any that an order of spins or orbitals brings, so the crystal may be unstable against one.", "The hull is built from a list of measured and predicted phases of these elements, in the same method. Most of those were relaxed by a learned potential and then loosely by DFT, which in a few left the potential's cell as it was.", "In our tests the cohesive energies of 22 transition metals missed by 0.4 eV per atom on average, and a compound carries its elements' errors in proportion.", "The states at the Fermi level are averaged over about 0.1 eV.", "A label such as Sc1 counts that element's sites, in the structure's order.", "The formation energy is relative to hcp Sc (ferromagnetic in r²SCAN, unlike the real metal; the moments lower it by about 40 meV per atom), ω-Zr (lower in r²SCAN than its usual form) and N₂ molecules.", "Our list of phases has no other structure of this formula, so none was compared."], "structure": {"cell": {"a": 5.575, "c": 23.778}, "sites": [["Sc", "6c", 0, 0, 0.3334], ["Sc", "18f", 0.0003, 0.3359, 0.8953], ["Zr", "3a", 0, 0, 0], ["N", "18f", 0.0001, 0.3338, 0.0566]], "relaxed_in": "r²SCAN", "before_relaxation": {"source": "a calculated one from the Alexandria database", "space_group": "R-3", "cell": {"a": 5.601, "c": 23.824}, "sites": [["Sc", "6c", 0, 0, 0.3334], ["Sc", "18f", 0.0003, 0.3357, 0.895], ["Zr", "3a", 0, 0, 0], ["N", "18f", 0.0001, 0.3346, 0.057]]}}, "values": {"formation_energy_eV_per_atom": -1.733, "energy_above_hull_meV_per_atom": 30, "cohesive_energy_eV_per_atom": 6.18, "band_gap_eV": 0.0, "states_at_fermi_level_per_eV_per_atom": 0.33, "unenhanced_sommerfeld_coefficient_mJ_per_K2_per_mol_of_atoms": 0.77, "density_g_per_cm3": 4.16, "volume_Å3_per_atom": 14.22, "magnetic_order": "none", "dimensions_of_bonding": 3, "is_polar": false, "nearest_neighbours_Å": {"Sc–N": 2.17, "Zr–N": 2.3}, "neighbours": {"Sc1": "6 N at 2.29 Å, 9 Sc (6 at 3.10 and 3 at 3.22 Å) and 3 Zr at 3.22 Å [ScN₆ octahedron]", "Sc2": "3 N (1 at 2.17 and 2 at 2.19 Å), 11 Sc at 3.10 to 3.49 Å and 1 Zr at 3.12 Å", "Zr": "6 N at 2.30 Å and 12 Sc (6 at 3.12 and 6 at 3.22 Å) [ZrN₆ octahedron]", "N": "5 Sc (1 at 2.17, 2 at 2.19 and 2 at 2.29 Å) and 1 Zr at 2.30 Å"}, "lowest_mixture_of_other_formulas": [{"formula": "Sc6N5", "space_group": "C2/m", "share_of_atoms": 0.88, "formation_energy_eV_per_atom": -2.002, "structure_is_from": "Alexandria"}, {"formula": "ScZr8", "space_group": "P6/mmm", "share_of_atoms": 0.075, "formation_energy_eV_per_atom": -0.02, "structure_is_by_analogy": true}, {"formula": "Sc", "share_of_atoms": 0.045}], "energy_above_that_mixture_meV_per_atom": 30}, "notes_on_the_results": {"notes": ["The relaxed crystal is itself among the listed phases, one from Alexandria.", "No lower state came from starting with parallel spins."]}, "run_times": {"relaxation_and_ground_state": ["The learned potential PET-MAD, first guess at the structure, which DFT may not use (15 atoms): 11 s on 4 vCPUs (AMD EPYC).", "r²SCAN single point, 2 runs (15 atoms): 11 s (49 k-points, spin-polarised) and 11 s (196 k-points, light settings) on 4 vCPUs (AMD EPYC).", "r²SCAN single point, 3 runs (15 atoms): from 7 s (196 k-points, spin-polarised, light settings) to 11 s (500 k-points) on 16 vCPUs (AMD EPYC), summing to 27 s.", "r²SCAN relaxation (15 atoms, 196 k-points, 5 steps): 9 s on 16 vCPUs (AMD EPYC).", "r²SCAN single point with band energies (15 atoms, 196 k-points, bands at 236 k-points): 24 s on 16 vCPUs (Intel Xeon).", "Together these used 18 vCPU-minutes."]}}